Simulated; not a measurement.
{"formula": "Ca4PdN", "space_group": "C2/c", "property": "optical response and colour of a metal", "method": {"name": "r²SCAN", "program": "dft", "known_error": "In our tests on 21 metals, its reflectance near 633 nm missed the measured one by 4 percentage points in the median, but by 19 to 28 in copper, TiN and AuAl₂, and in an earlier test by 38 in VN."}, "notes": ["The spectrum is that of independent particles, without local fields or spin–orbit coupling. The free electrons' damping isn't calculated, but taken as 0.1 eV. The transitions between bands are smeared by 0.1 eV, and their lifetimes, which would smooth peaks and dips, are left out.", "A reflectance is a flat surface's at normal incidence, and the colour is that of its mirror reflection in daylight. They and ε are means over polarisations. The film is free-standing and has that mean ε, and the sunlight is AM1.5G. The sphere is far smaller than the wavelength, and a value for a range is a mean over photon energy.", "The lowest plasmon is taken as the first energy at which ε₁ rises through zero with an ε₂ under 2, or under 5 if that zero is sharp. The strongest peak of energy loss can lie far higher. Over 8 eV ε₁ often grazes zero, so the plasmon can be many eV wide, and another zero could have counted. Its energy hasn't been tested against measurement."], "values": {"unscreened_plasma_energy_of_free_electrons_eV": 2.45, "least_unscreened_plasma_energy_over_polarisations_eV": 1.58, "polarisation_of_plasmon_and_onset": "in the direction in which the crystal conducts best", "lowest_plasmon_eV": 10.0, "interband_onset_eV": null, "reflectance_percent": {"450 nm": 26, "550 nm": 35, "633 nm": 41, "650 nm": 44}, "permittivity_at_633_nm": {"ε1": -1.8, "ε2": 5.3}, "interband_ε2": {"0.5 eV": 31, "0.75 eV": 32, "1 eV": 23, "1.25 eV": 13, "1.5 eV": 10, "2 eV": 5.1, "3 eV": 4.5, "5 eV": 3.3}, "plasmonic_quality_−ε1/ε2_at_633_nm": 0.34, "colour_CIELAB": {"L*": 65, "a*": 4, "b*": 12, "C*": 13}, "sunlight_absorbed_by_an_opaque_piece_percent": 52, "daylight_through_a_10_nm_film_percent": 60, "width_of_hyperbolic_range_eV": 0.0, "absorption_of_a_small_sphere_in_water_um2_per_um3": {"400 to 700 nm": 33, "700 to 1350 nm": 13}, "mean_interband_ε2_from_800_to_2500_nm": 22}, "structure": {"cell": {"a": 8.416, "b": 14.205, "c": 6.307, "beta": 126.43}, "sites": [["Ca", "8f", 0.1399, 0.1946, 0.1503], ["Ca", "8f", 0.2348, 0.0362, 0.7097], ["Pd", "4e", 0, 0.6347, 0.25], ["N", "4e", 0, 0.0698, 0.25]], "relaxed_in": "r²SCAN", "starting_structure": "a calculated one from the Alexandria database"}, "ground_state": {"method": "r²SCAN", "program": "dft", "energy_above_hull_meV_per_atom": 96, "magnetic_order": "none"}, "notes_on_the_results": {"notes": ["The free electrons' plasma energy is 2.45 eV (3.2 along c, 2.3 perpendicular to the bc plane and 1.6 along b). The plasmon is given for light polarised in the direction in which the crystal conducts best. That polarisation's ε₁ first rises through zero at 2.01 eV, but with an ε₂ of 4.3 that is too damped to count as a plasmon. With such a loss a zero counts only if its width is under a fifth of its energy, and this one's width is 0.99 eV. The lowest zero that is sharp, or has little loss, is the plasmon at 10.00 eV.", "For light polarised in the direction in which the crystal conducts best, the ε₂ of the transitions between bands is already over 1 at 0.3 eV, the lowest energy that is looked at, so no onset is given. A clear window, in which it stays under 1 just above the plasmon, is looked for only where the plasmon lies under 5 eV.", "At 633 nm, by axis, ε is −3.4 + 6.1i along b, −2.9 + 4.8i at 53° from c and 0.98 + 4.9i at 16° from a. Depending on the polarisation, the reflectance runs from 28 to 50%, a contrast of 22 points.", "Between 0.5 and 5 eV, a small sphere of it in water absorbs with its most prominent peak at 2.28 eV, where its cross-section for each volume is 38 μm² per μm³ and ε is −1.1 + 4.0i for the polarisation that absorbs most. By 5 eV that cross-section has risen further, to 79. The sphere's plasmon needs ε₁ near −3.5 and a small ε₂.", "From 7.03 eV to 8 eV, the highest that is looked at, ε₁ is negative for one polarisation and positive for another, and that is the widest of several such stretches. But to count as hyperbolic it has to be larger in size than ε₂ in both, and no such range is 0.05 eV wide. Within that stretch it comes nearest at 7.80 eV, where ε is −0.70 + 2.6i at 23° from a and 0.73 + 2.7i at 60° from c."]}, "run_times": {"this_property": ["r²SCAN single point with independent-particle optics (12 atoms, 189 k-points, 198 bands, k·p interpolation between the k-points): 2.5 min on 16 vCPUs (AMD EPYC)."]}}